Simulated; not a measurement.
{"formula": "Sc2NiPd5", "space_group": "Pbam", "property": "magnetic ground state among collinear orders", "method": {"name": "r²SCAN", "program": "dft", "known_error": "On metals of V to Ni other than oxides and halides in our tests, it told rightly whether a magnet has a net moment or is an antiferromagnet in 82 of 96, made strong magnets' net moments 14% too large on average, and gave moments to 13 of 22 that have no magnetic order. Its competing phases and elements may have used any of our builds. Put on one zero, their energies agreed within 0.13 meV per atom in nine of ten, but about one magnetic run in fifty ended in another state."}, "notes": ["The moments are spins alone, and a site's is that within a sphere whose radius is about 0.4 of its atom's shortest bond.", "A label such as Pd1 counts that element's sites, in the structure's order.", "Moments that are too large can reverse the polarisation's sign, as they do in iron.", "In our tests r²SCAN made most magnetic metals' net moments too large, a few by over half. A weak moment can be several times too large, and even a large one may not be real."], "caution": "Some of these results are doubtful; see the notes after them.", "values": {"magnetic_order": "ferromagnetic", "kind_of_order_is_decided_in_this_method": true, "net_moment_μB_per_formula_unit": 0.68, "magnetisation_T": 0.065, "site_moments_μB": {"Ni": 0.64, "Pd1": 0.03, "Pd2": 0.05, "Pd3": 0.03}, "spin_polarisation_at_fermi_level_percent": -54, "list_of_orders": [{"order": "parallel spins", "energy_meV_per_magnetic_atom": 0}, {"order": "spins opposed in none of the Ni–Ni pairs at 3.95 Å, none at 5.55 Å and half at 6.20 Å", "energy_meV_per_magnetic_atom": 7.9}, {"order": "spins opposed in none of the Ni–Ni pairs at 3.95 Å, none at 5.55 Å and all at 6.20 Å", "energy_meV_per_magnetic_atom": 13.5}, {"order": "spins opposed in none of the Ni–Ni pairs at 3.95 Å, all at 5.55 Å and half at 6.20 Å", "energy_meV_per_magnetic_atom": 14.3}, {"order": "spins opposed in all of the Ni–Ni pairs at 3.95 Å, none at 5.55 Å and none at 6.20 Å (0.5 μB on Ni)", "energy_meV_per_magnetic_atom": 50}]}, "structure": {"cell": {"a": 5.556, "b": 11.093, "c": 3.945}, "sites": [["Sc", "4g", 0.2369, 0.3734, 0], ["Ni", "2b", 0, 0, 0.5], ["Pd", "2d", 0, 0.5, 0.5], ["Pd", "4g", 0.2285, 0.1177, 0], ["Pd", "4h", 0.0201, 0.7538, 0.5]], "relaxed_in": "r²SCAN", "starting_structure": "a calculated one from the Alexandria database"}, "ground_state": {"method": "r²SCAN", "program": "dft", "energy_above_hull_meV_per_atom": 14}, "notes_on_the_results": {"notes": ["By their coarse meshes of k-points, the list's energies can be several meV off.", "The polarisation is averaged over about 0.1 eV, and is negative since it favours the minority spin.", "This is the lowest state found from ten collinear starts. The list's distances and energies, per Ni, are from rougher runs with fewer k-points, on the structure relaxed from parallel spins. With the two compared states relaxed and with the full k-points, the best other state of short period (spins opposed in none of the pairs at 3.95 Å, none at 5.55 Å and all at 6.20 Å) lies 11.4 meV per Ni higher. An order that turns over less often, as with two layers up and two down, or unevenly, as with one spin in four, lies closer to parallel spins, at +6.4 meV per Ni with the full k-points, but isn't counted as the best other state. The list leaves out further states, from +21 up."]}}